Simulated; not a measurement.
{"formula": "RbH2PO4", "space_group": "I-42d", "property": "the elastic constants, and the bulk, shear and Young's moduli", "method": {"name": "small strains, starting from the crystal as relaxed in rVV10", "program": "VASP 6.6.1", "run_in": "rVV10", "as_run": ["VASP strained the relaxed crystal, in rVV10."], "in_general": "The cell is strained slightly along each independent direction, its atoms are relaxed, and the elastic constants are read from the stresses, in the ground state's own method and magnetic order. The moduli are Hill's means for a dense polycrystal at 0 K. They say how a perfect crystal gives at first, and nothing of when it yields or breaks. Our DFT code, VASP or ABINIT gives the forces and stresses, and our own scripts fit the constants to them. Outside our DFT code they also relax the atoms, and they correct VASP's stress for its cutoff.", "caveats": ["In the real crystal, the H of each of the shortest hydrogen bonds lies in one of two places at random. Here it lies midway between them."]}, "notes": ["VASP strained the relaxed crystal, in rVV10."], "caution": "Some of these results are doubtful; see the notes after them.", "values": {"bulk_modulus_in_GPa": null, "shear_modulus_in_GPa": null, "Young's_modulus_in_GPa": null}, "structure": {"cell": {"a": 7.569, "c": 7.262}, "sites": [["Rb", "4a", 0, 0, 0], ["H", "8d", 0.3597, 0.25, 0.125], ["P", "4b", 0, 0, 0.5], ["O", "16e", 0.0897, 0.6444, 0.8725]], "relaxed_in": "rVV10", "starting_structure": "a calculated one from the Materials Project"}, "notes_on_the_results": {"notes": ["Stiffness: a strain of about 1% moves atoms by up to 0.24 Å, and that cell ends about 12 meV per atom below the relaxed crystal. So the crystal is unstable, or only a small barrier keeps it from a lower structure, and there are no reliable elastic constants. Atoms of the site H move furthest, one of them roughly along b, under the strain ε₃ = +1%, ε₆ = −1.5% (x along a and y in the plane of a and b).", "A linear fit to the stresses all the same gives, in GPa, C₁₁ = 34.8, C₁₂ = 17.2, C₁₃ = 16.4, C₃₃ = 62.3, C₄₄ = 12.7, C₆₆ = −1.0 (atoms relaxed under strains of about 1%, x along a and y in the plane of a and b). By those the crystal would be mechanically unstable. These numbers may be far off, and don't count as results.", "That fit includes the lower structure's stress, so its numbers aren't this crystal's."]}, "run_times": {"this_calculation": ["The learned potential PET-OMat, finite-difference Hessian to precondition DFT's relaxation, 4 runs (16 atoms): 11 to 15 s each on 4 vCPUs (Intel Xeon), summing to 51 s.", "VASP, rVV10 relaxation in a fixed cell for the elastic constants, 4 runs (16 atoms, 5×5×5 k-mesh): from 3.1 min (3 steps) to 42 min (11 steps) on 32 vCPUs, summing to 71 min.", "Together these used 38 vCPU-hours."]}}